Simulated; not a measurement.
{"formula": "MoFeGe", "space_group": "F-43m", "property": "Mössbauer parameters", "of": {"nucleus": "57Fe"}, "method": {"name": "r²SCAN", "program": "dft", "known_error": "In our tests its isomer shifts missed 37 measured ones by 0.07 mm/s on average, and its splittings were typically a quarter off, but far more in FeSi, FeP and FeSe and where d orbitals are nearly degenerate."}, "notes": ["The parameters are for atoms at rest. Velocities are for the γ ray of 14.41 keV.", "The isomer shift is against α-iron, at room temperature, from the density at the nucleus by a straight line that is fitted to the measured shifts of 37 sites.", "The remaining notes are on the crystal's structure and ground state.", "r²SCAN puts the magnetic metals Cr, Fe and Co too low in energy beside many of their compounds, so one that has been made can seem unstable, most of all where that element is among its competing phases.", "In an intermetallic compound, boride, carbide or silicide of a transition metal, the gap in r²SCAN can be too wide as well as too narrow."], "values": {"sites": {"Fe": {"isomer_shift_mm_per_s": -0.22, "quadrupole_splitting_mm_per_s": 0}}}, "structure": {"cell": {"a": 5.581}, "sites": [["Mo", "4a", 0, 0, 0], ["Fe", "4c", 0.25, 0.25, 0.25], ["Ge", "4b", 0.5, 0.5, 0.5]], "relaxed_in": "r²SCAN", "starting_structure": "a calculated one from the Alexandria database"}, "ground_state": {"method": "r²SCAN", "program": "dft", "energy_above_hull_meV_per_atom": 70, "magnetic_order": "none"}, "notes_on_the_results": {"notes": ["By Löwdin's projections, Fe's d orbitals hold 7.01 electrons. These counts move charge from anions to cations, so they compare only between sites with like neighbours, and to about 0.03 electron."]}, "run_times": {"this_property": ["r²SCAN single point with electric field gradients (3 atoms, 17×17×17 k-mesh): 9 s on 4 vCPUs (AMD EPYC).", "r²SCAN single point (3 atoms, 17×17×17 k-mesh): 13 s on 4 vCPUs (AMD EPYC).", "Together these used 88 vCPU-seconds."]}}